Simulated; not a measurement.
{"formula": "YbAgO2", "space_group": "R-3m", "property": "relaxed structure and formation energy", "method": {"name": "r²SCAN", "program": "our DFT code", "known_error": "On oxides and halides in our tests, it missed measured formation enthalpies by 0.07 eV per atom and volumes by 1% on average."}, "notes": ["A learned potential took the relaxation's first steps, and DFT finished it. No distortion of lower symmetry was looked for, except any that an order of spins or orbitals brings, so the crystal may be unstable against one.", "The values with spin–orbit coupling rest on a further run, with no atom moved and the spins started along c. All the others leave it out. In our tests on six compounds, our DFT code and VASP differed by 0.01 eV per atom on average in the coupling's effect on the formation energy.", "The hull is built from a list of measured and predicted phases of these elements, in the same method. Most of those were relaxed by a learned potential and then loosely by DFT, which in a few left the potential's cell as it was.", "In our tests the cohesive energies of 22 transition metals missed by 0.4 eV per atom on average, and a compound carries its elements' errors in proportion.", "The formation energy is relative to fcc Ag, fcc Yb and O₂ molecules.", "r²SCAN binds trivalent Yb too weakly, by about 0.6 eV for each Yb atom beyond its usual error, and divalent YbCl₂ by 0.4, in our tests against measurement. It also puts Yb's filled 4f levels too high, which narrows the gap of a compound of divalent Yb or closes it.", "Its gap is called direct or indirect in the zone of the magnetic cell, which is twice as large as the crystal's primitive cell and folds its bands.", "Beside the open 4f shell of trivalent Ce, Eu or Yb, the gap in r²SCAN usually opens at the 4f levels, and was 4 to 8 times too narrow in our tests on five oxides.", "With spin–orbit coupling a gap in r²SCAN is usually too narrow, so it needn't be nearer the real one than the gap without.", "r²SCAN can choose the wrong magnetic order, or give one to a crystal that really has none."], "caution": "Some of these results are doubtful; see the notes after them.", "values": {"formation_energy_eV_per_atom": -2.239, "energy_above_hull_meV_per_atom": 0, "cohesive_energy_eV_per_atom": 4.88, "band_gap_eV": 0.63, "gap_is_direct": false, "least_direct_gap_eV": 0.72, "density_g_per_cm3": 8.23, "volume_Å3_per_atom": 15.79, "magnetic_order": "antiferromagnetic", "kind_of_order_is_decided_in_this_method": false, "net_moment_μB_per_formula_unit": 0.0, "formation_energy_with_spin_orbit_eV_per_atom": -2.267, "band_gap_with_spin_orbit_eV": 0.44, "dimensions_of_bonding": 3, "is_polar": false, "nearest_neighbours_Å": {"Ag–O": 2.06, "Yb–O": 2.23}, "neighbours": {"Ag": "2 O at 2.06 Å (180° apart)", "Yb": "6 O at 2.23 Å [YbO₆ octahedron, angles 80 to 100°]", "O": "1 Ag at 2.06 Å and 3 Yb at 2.23 Å"}, "shortest_distances_of_other_pairs_Å": {"Ag–Ag": 3.43, "Yb–Yb": 3.43, "Ag–Yb": 3.67}, "lowest_mixture_of_other_formulas": [{"formula": "Yb2O3", "space_group": "Ia-3", "share_of_atoms": 0.625, "formation_energy_eV_per_atom": -3.469, "structure_is_from": "the Materials Project"}, {"formula": "Ag2O", "space_group": "Pn-3m", "share_of_atoms": 0.375, "formation_energy_eV_per_atom": -0.148, "structure_is_from": "the Materials Project"}], "energy_above_that_mixture_meV_per_atom": -15}, "measured": ["Measured: volume 14.95 Å³/atom (diffraction)."], "structure": {"cell": {"a": 3.435, "c": 18.54}, "sites": [["Ag", "3a", 0, 0, 0], ["Yb", "3b", 0, 0, 0.5], ["O", "6c", 0, 0, 0.1111]], "relaxed_in": "r²SCAN", "before_relaxation": {"source": "a calculated one from the Materials Project", "space_group": "R-3m", "cell": {"a": 3.507, "c": 18.599}, "sites": [["Ag", "3a", 0, 0, 0], ["Yb", "3b", 0, 0, 0.5], ["O", "6c", 0, 0, 0.1072]]}}, "notes_on_the_results": {"notes": ["Through its 6 O, Yb shares edges with 6 Yb. That count leaves out Ag.", "Another structure of this formula, one built by analogy with a form of YAgO₂, in space group P6_3/mmc, is level with the crystal, and has nearly the same volume.", "The relaxed crystal is itself among the listed phases, one from the Materials Project, and the Materials Project or the COD lists a sample in its space group.", "The magnetic order is undecided, since the lowest states are too close to rank with confidence.", "The gap depends on the order: in r²SCAN and on the same k-points, another state, with a net moment of 1.0 μB per formula unit, has a gap that is 0.16 eV narrower."]}, "run_times": {"relaxation_and_ground_state": ["The learned potential PET-MAD, first guess at the structure, which DFT may not use (4 atoms): 11 s on 4 vCPUs (Intel Xeon).", "Our DFT code, r²SCAN single point, 13 runs: from 4 s (4 atoms, 338 k-points, light settings) to 2.2 min (8 atoms, 196 k-points, spin-polarised, light settings) on 4 vCPUs (AMD EPYC), summing to 6.9 min.", "Our DFT code, r²SCAN single point, 3 runs (16 atoms, spin-polarised, light settings): from 27 s (108 k-points) to 79 s (400 k-points) on 16 vCPUs (AMD EPYC), summing to 3.0 min.", "Our DFT code, r²SCAN relaxation (4 atoms, 256 k-points, spin-polarised, 6 steps): 37 s on 4 vCPUs (AMD EPYC).", "Our DFT code, r²SCAN single point with band energies (8 atoms, 361 k-points, bands at 112 k-points, spin-polarised): 23 s on 16 vCPUs (AMD EPYC).", "Our DFT code, r²SCAN single point with band energies, 2 runs (8 atoms, spin-polarised): 34 s (98 k-points, bands at 8 k-points) and 50 s (361 k-points, bands at 24 k-points) on 4 vCPUs (AMD EPYC).", "Our DFT code, r²SCAN+SOC single point with band energies (8 atoms, 98 k-points, bands at 8 k-points): 1.8 min on 4 vCPUs (AMD EPYC).", "Our DFT code, r²SCAN+SOC single point with band energies (8 atoms, 98 k-points, with a search for the band edges over many further k-points): 80 s on 16 vCPUs (AMD EPYC).", "Together these used 2.0 vCPU-hours."]}}